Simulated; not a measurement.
{"formula": "Ga7BN8", "space_group": "Cm", "property": "self-trapping of a carrier as a small polaron", "of": {"carrier": "electron"}, "method": {"name": "r²SCAN supercell at one k-point, searched from several distortions in PBEsol, with the carrier's self-interaction avoided by taking its energy from an orbital of the distorted, neutral cell and its forces from a run with a twentieth of it, and corrected for the cell's size", "program": "VASP 6.6.1, with our DFT code for the permittivities, and pydefect 0.10.1 for the correction", "known_error": "In 34 cases in oxides and halides, of which only three were free holes, it agreed with measurement on whether a carrier traps itself."}, "notes": ["Only a few of the crystal's bonds and sites were distorted, so a trap elsewhere isn't ruled out.", "The remaining notes are on the crystal's structure and ground state.", "The gap in r²SCAN is typically 20 to 30% too narrow, by our tests."], "values": {"trapping_energy_eV": 0.0}, "structure": {"cell": {"a": 10.127, "b": 6.215, "c": 7.377, "beta": 133.1}, "sites": [["Ga", "2a", 0, 0, 0], ["Ga", "2a", 0.0972, 0, 0.6761], ["Ga", "2a", 0.5184, 0, 0.0025], ["Ga", "4b", 0.2661, 0.2506, 0.5136], ["Ga", "4b", 0.3446, 0.2446, 0.1737], ["B", "2a", 0.5934, 0, 0.6744], ["N", "2a", 0.3287, 0, 0.0038], ["N", "2a", 0.4301, 0, 0.6711], ["N", "2a", 0.792, 0, 0.9683], ["N", "2a", 0.9101, 0, 0.6752], ["N", "4b", 0.0777, 0.2775, 0.5267], ["N", "4b", 0.1548, 0.2452, 0.1754]], "relaxed_in": "r²SCAN", "starting_structure": "an ordered model of a disordered alloy, made by putting other elements into a structure from the Materials Project or the Crystallography Open Database and relaxing it with the learned potential PET-OMat"}, "ground_state": {"method": "r²SCAN", "program": "our DFT code", "energy_above_hull_meV_per_atom": 136, "magnetic_order": "none"}, "notes_on_the_results": {"notes": ["The supercell has 64 atoms, and its images lie 9.6 Å apart. In that cell, at one mean-value k-point, away from Γ, VASP relaxed five starting distortions with PBEsol, in which none bound the electron, and then the likeliest that hadn't stayed localised with r²SCAN. In r²SCAN, at that k-point, the undistorted cell's lowest empty orbital is 57% on N, 33% on Ga and 10% on B, counting only what lies within spheres about the atoms, which would miss much of it if it is s-like.", "No self-trapped electron was found. Held on and around one Ga (one with 4 N neighbours), it costs 0.4 eV more than a free one in PBEsol. From the likeliest other starting structure it spread too far to count as localised in both functionals, even when the forces that it exerts on the atoms were artificially increased. So the trapping energy is given as 0. A large polaron, wider than the cell, isn't ruled out.", "A starting distortion around a single atom was calculated for Ga and B, and for no other element. A lower state may have been missed, since the starting structures covered three of the five sites of Ga."]}, "run_times": {"this_property": ["Our DFT code, r²SCAN single point (16 atoms, 63 k-points): 9 s on 4 vCPUs (AMD EPYC 9R45).", "Our DFT code, r²SCAN DFPT Γ-point phonons, permittivity and Born charges with their ground state (16 atoms, 100 k-points, further k-points of its own for the field's response): 64 s on 16 vCPUs (AMD EPYC).", "pydefect, finite-size charge corrections, 2 runs: 2 to 4 s each on 4 vCPUs."]}}